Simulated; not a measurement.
{"series": "A free film of a compound in the phase polar orthorhombic (Pca2₁) with (111) faces, 8 layers of cations thick, at its crystal's own lattice, with 4 × (H2O taken up) on each face of the cell", "what_changes": "the compound", "about": "These values are gathered from the members' own records, and the series may have further members that aren't given here. A pair of members is compared in the methods that have both. The methods disagree on it if two put it in opposite orders, each by more than any stated margin, and it's otherwise too close to tell if one is within that margin. Signs are counted likewise. A percentage is null where the mean size is within the margin. Agreement between methods doesn't show that they're right.", "quantities": [{"quantity": "the film's energy over the compound's usual crystal, against free H2O at 0 K, in meV per cation", "methods_and_checks": ["Single points, in VASP unless another code is named, on r²SCAN+rVV10 structures that the learned potential PET-MAD searched, at 0 K with static nuclei. One-shot HSE06 is HSE06's energy and levels on r²SCAN+rVV10's orbitals, without self-consistency. r²SCAN+rVV10's adsorption energies of water, with no vibrations, against 10 heats measured on oxides' powders: 39% off on average (our mark is 25%), and 10 are too large in size; the changes between them are 59% off (mark 50%), and 26 of 33 go the right way. This missed our marks. r²SCAN+rVV10's adsorption energies of water and ammonia, with no vibrations, against 6 from thermal desorption off single faces of TiO2 and MgO: 24% off on average (our mark is 25%), and 5 are too large in size; the changes between them are 40% off (mark 50%), and 6 of 6 go the right way. This met our marks. r²SCAN+rVV10's surface energies with water, against 7 measured on powders: 62% off on average (our mark is 25%), and 0 are too large in size; the changes between them are 92% off (mark 50%), and 13 of 17 go the right way. This missed our marks. A search with twice the effort, from another seed, found a lower form, by over 0.02 J/m², in 3 of 34 films with an ending or moved ions that keep their phase. The largest gain was 0.09 J/m², or 8% of their mean surface energy. The records give the forms so found, but a film with no such start may have missed as much."], "members": [{"member": "HfO2", "note": "Its faces have over 11 μC/cm² of uncancelled charge. Some of its molecules are on no cation, and its levels depend on how those are turned, so they aren't compared.", "r²SCAN+rVV10": 39.9, "r²SCAN": 46.5, "PBEsol": 33.8, "LDA": -32.8, "one-shot HSE06": 73.7}, {"member": "ZrO2", "note": "Its faces have over 11 μC/cm² of uncancelled charge. Some of its molecules are on no cation, and its levels depend on how those are turned, so they aren't compared.", "r²SCAN+rVV10": 18.7, "r²SCAN": 25.8, "PBEsol": 17.8, "LDA": -50.3, "one-shot HSE06": 57.3}, {"member": "Hf0.5Zr0.5O2", "note": "Its faces have over 11 μC/cm² of uncancelled charge. Some of its molecules are on no cation, and its levels depend on how those are turned, so they aren't compared.", "r²SCAN+rVV10": 24.1, "r²SCAN": 31.5, "PBEsol": 21.3, "LDA": -46.5, "one-shot HSE06": 63.1}], "agreement": {"margin": 3.0, "all methods": {"on_each_member's_sign": {"agree": 0, "disagree": 3}, "on_each_pair's_order": {"agree": 3, "disagree": 0}}, "r²SCAN against r²SCAN+rVV10": {"on_each_member's_sign": {"agree": 3, "disagree": 0}, "on_each_pair's_order": {"agree": 3, "disagree": 0}, "mean_difference": 7.03, "mean_absolute_difference_as_percent_of_the_mean_size": 25.5, "mean_absolute_difference_in_changes_between_members_as_percent_of_their_mean_size": 3.8}, "PBEsol against r²SCAN+rVV10": {"on_each_member's_sign": {"agree": 3, "disagree": 0}, "on_each_pair's_order": {"agree": 3, "disagree": 0}, "mean_difference": -3.27, "mean_absolute_difference_as_percent_of_the_mean_size": 11.9, "mean_absolute_difference_in_changes_between_members_as_percent_of_their_mean_size": 24.5}, "LDA against r²SCAN+rVV10": {"on_each_member's_sign": {"agree": 0, "disagree": 3}, "on_each_pair's_order": {"agree": 3, "disagree": 0}, "mean_difference": -70.8, "mean_absolute_difference_as_percent_of_the_mean_size": 256.7, "mean_absolute_difference_in_changes_between_members_as_percent_of_their_mean_size": 17.5}, "one-shot HSE06 against r²SCAN+rVV10": {"on_each_member's_sign": {"agree": 3, "disagree": 0}, "on_each_pair's_order": {"agree": 3, "disagree": 0}, "mean_difference": 37.1, "mean_absolute_difference_as_percent_of_the_mean_size": 134.7, "mean_absolute_difference_in_changes_between_members_as_percent_of_their_mean_size": 24.5}}}, {"quantity": "the energy of the change from the bare film, against free H2O at 0 K, in eV for each (H2O taken up)", "methods_and_checks": ["Single points, in VASP unless another code is named, on r²SCAN+rVV10 structures that the learned potential PET-MAD searched, at 0 K with static nuclei. One-shot HSE06 is HSE06's energy and levels on r²SCAN+rVV10's orbitals, without self-consistency. r²SCAN+rVV10's adsorption energies of water, with no vibrations, against 10 heats measured on oxides' powders: 39% off on average (our mark is 25%), and 10 are too large in size; the changes between them are 59% off (mark 50%), and 26 of 33 go the right way. This missed our marks. r²SCAN+rVV10's adsorption energies of water and ammonia, with no vibrations, against 6 from thermal desorption off single faces of TiO2 and MgO: 24% off on average (our mark is 25%), and 5 are too large in size; the changes between them are 40% off (mark 50%), and 6 of 6 go the right way. This met our marks. r²SCAN+rVV10's surface energies with water, against 7 measured on powders: 62% off on average (our mark is 25%), and 0 are too large in size; the changes between them are 92% off (mark 50%), and 13 of 17 go the right way. This missed our marks. A search with twice the effort, from another seed, found a lower form, by over 0.02 J/m², in 3 of 34 films with an ending or moved ions that keep their phase. The largest gain was 0.09 J/m², or 8% of their mean surface energy. The records give the forms so found, but a film with no such start may have missed as much."], "members": [{"member": "HfO2", "note": "Its faces have over 11 μC/cm² of uncancelled charge. Some of its molecules are on no cation, and its levels depend on how those are turned, so they aren't compared.", "r²SCAN+rVV10": -1.338, "r²SCAN": -1.189, "PBEsol": -1.178, "LDA": -1.577, "one-shot HSE06": -1.011}, {"member": "ZrO2", "note": "Its faces have over 11 μC/cm² of uncancelled charge. Some of its molecules are on no cation, and its levels depend on how those are turned, so they aren't compared.", "r²SCAN+rVV10": -1.264, "r²SCAN": -1.119, "PBEsol": -1.122, "LDA": -1.523, "one-shot HSE06": -0.963}, {"member": "Hf0.5Zr0.5O2", "note": "Its faces have over 11 μC/cm² of uncancelled charge. Some of its molecules are on no cation, and its levels depend on how those are turned, so they aren't compared.", "r²SCAN+rVV10": -1.302, "r²SCAN": -1.155, "PBEsol": -1.155, "LDA": -1.552, "one-shot HSE06": -0.985}], "agreement": {"margin": 0.03, "all methods": {"on_each_member's_sign": {"agree": 3, "disagree": 0}, "on_each_pair's_order": {"agree": 1, "disagree": 0, "too_close_to_tell": 2}}, "r²SCAN against r²SCAN+rVV10": {"on_each_member's_sign": {"agree": 3, "disagree": 0}, "on_each_pair's_order": {"agree": 3, "disagree": 0}, "mean_difference": 0.147, "mean_absolute_difference_as_percent_of_the_mean_size": 11.3, "mean_absolute_difference_in_changes_between_members_as_percent_of_their_mean_size": 5.4}, "PBEsol against r²SCAN+rVV10": {"on_each_member's_sign": {"agree": 3, "disagree": 0}, "on_each_pair's_order": {"agree": 2, "disagree": 0, "too_close_to_tell": 1}, "mean_difference": 0.15, "mean_absolute_difference_as_percent_of_the_mean_size": 11.5, "mean_absolute_difference_in_changes_between_members_as_percent_of_their_mean_size": 24.3}, "LDA against r²SCAN+rVV10": {"on_each_member's_sign": {"agree": 3, "disagree": 0}, "on_each_pair's_order": {"agree": 1, "disagree": 0, "too_close_to_tell": 2}, "mean_difference": -0.249, "mean_absolute_difference_as_percent_of_the_mean_size": 19.2, "mean_absolute_difference_in_changes_between_members_as_percent_of_their_mean_size": 27.0}, "one-shot HSE06 against r²SCAN+rVV10": {"on_each_member's_sign": {"agree": 3, "disagree": 0}, "on_each_pair's_order": {"agree": 1, "disagree": 0, "too_close_to_tell": 2}, "mean_difference": 0.315, "mean_absolute_difference_as_percent_of_the_mean_size": 24.2, "mean_absolute_difference_in_changes_between_members_as_percent_of_their_mean_size": 35.1}}}, {"quantity": "the polar shift in the film's middle, as a percentage of the crystal's", "methods_and_checks": ["Single points, in VASP unless another code is named, on r²SCAN+rVV10 structures that the learned potential PET-MAD searched, at 0 K with static nuclei. One-shot HSE06 is HSE06's energy and levels on r²SCAN+rVV10's orbitals, without self-consistency. It hasn't been checked against measurements. A search with twice the effort, from another seed, found a lower form, by over 0.02 J/m², in 3 of 34 films with an ending or moved ions that keep their phase. The largest gain was 0.09 J/m², or 8% of their mean surface energy. The records give the forms so found, but a film with no such start may have missed as much. With hydrogen on the faces, the levels depend on which of several nearly tied arrangements is lowest. In 33 of our first 94 watered films with several forms, those within 0.1 eV of each other differed by over 0.5 eV in the vacuum's step, and by up to 1.9 eV, or 30% of an ionisation energy."], "members": [{"member": "HfO2", "note": "Its faces have over 11 μC/cm² of uncancelled charge. Some of its molecules are on no cation, and its levels depend on how those are turned, so they aren't compared.", "r²SCAN+rVV10": 74.0}, {"member": "ZrO2", "note": "Its faces have over 11 μC/cm² of uncancelled charge. Some of its molecules are on no cation, and its levels depend on how those are turned, so they aren't compared.", "r²SCAN+rVV10": 71.0}, {"member": "Hf0.5Zr0.5O2", "note": "Its faces have over 11 μC/cm² of uncancelled charge. Some of its molecules are on no cation, and its levels depend on how those are turned, so they aren't compared.", "r²SCAN+rVV10": 75.0}]}]}